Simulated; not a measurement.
{"about": "The threshold displacement energy is the least kinetic energy that one atom of a crystal has to be given for a defect to be left behind. It decides which ions and electrons damage the crystal in plasma etching, ion implantation and electron microscopy, and it depends strongly on the direction of the kick.", "case": "Se, bonded to 3 W, in WSe2 (2H structure), kicked in one direction (random direction 3, along [0.7 0.3 −1 0.48], 31° from pointing at a bonded neighbour)", "series": ["Displacing Se, bonded to 3 W, in WSe2 (2H structure), as the kick's direction (indexed in hexagonal axes) changes", "Displacing an atom X, bonded to 3 A, in crystals AX2 of the 2H structure, with the kick's direction fixed (random direction 3, along [0.7 0.3 −1 0.48], 31° from pointing at a bonded neighbour), as the crystal changes"], "method": "Born–Oppenheimer molecular dynamics in r²SCAN, in VASP (plane waves to 300 eV, the PAW files W_sv, Se, the Γ point alone, no spin, and Gaussian smearing of 0.1 eV), in a cell of 150 atoms at the lattice constants of r²SCAN+rVV10. One atom of the relaxed crystal is given the kick, and our own velocity Verlet integrator moves the atoms on VASP's forces. Friction on the half of the atoms that lie farthest from the kick stands in for the rest of the crystal. A trajectory ends once every atom is back on a site of its own element, though not necessarily its first one, or once the damage has stopped changing. What is left is then relaxed, and counts as damage if an atom is still out of place and the cell lies over 0.5 eV above the perfect one. The kick is raised in strides of 20%, or more while no atom gets far, and the first stride that leaves damage is halved. Where an atom first went over 1.8 bonds and came back, at under two thirds of the threshold, the kicks 9.5% on either side are tried too. This is the bulk crystal, in which the next layer stops an atom that would leave a monolayer.", "limits": "The nuclei are classical and start at rest, with no thermal or zero-point motion, which would blur the threshold. The electrons stay in their lowest state without spin, so excited states and doping play no part. The cell as a whole is neutral, though a vacancy and an interstitial in it can take opposite charges. Damage counts as lasting if it's still there at the end, however small the barrier to its healing, so much of it may not survive at room temperature. A stronger kick doesn't always leave more damage, and a narrow window of damage can be missed between the kicks that were tried, or below them.", "tests_of_the_method": "The cell's size, the friction and the rules for ending a trajectory were tested without DFT, on 180 thresholds in eight classical models of Si, diamond, SiC, GaN, CdTe, quartz and MgO, against longer runs in cells of about 4,000 atoms with no friction, and with the damage relaxed in both. Of the thresholds for any damage, 60% were the same and 86% within 20%, but 8% differed by over a factor of 1.5, and those for a vacancy and an interstitial did about as well. In the same models a search in steps of 9.5% found a lower window of damage in a tenth of the cases, a median 30% lower. The PAW files' errors at short range are from two free atoms' energy in r²SCAN, in VASP at 400 eV, less that with all electrons, in PySCF. Of 24 relaxed vacancy–interstitial pairs that were drawn at random (in Al2O3, AlN, GaAs, Ge, MgO, Si3N4, SiC, SiGe, SiO2), and run for 0.5 ps at about 250 K, 24 lasted. ", "lab_check": "In crystals of this sort these thresholds haven't been checked against measurements. In oxides, the same method's least thresholds for O came out 60% and 72% under two measured ones.", "crystal_in_r²SCAN": {"name": "WSe2 (2H structure)", "axes_in_which_directions_are_indexed_Å": {"a": [3.305, 0.0, 0.0], "b": [-1.653, 2.863, 0.0], "c": [0.0, 0.0, 13.18]}, "volume_per_atom_Å³": 20.78, "masses_Da": {"W": 183.84, "Se": 78.97}, "shortest_distance_between_the_supercell's_images_Å": 15.8, "the_struck_atom's_bonds_Å": {"W": [2.53, 2.53, 2.53]}, "note": "The cell, and so its axes and volume, are r²SCAN+rVV10's.", "the_struck_atom's_Bader_charge": -0.55, "mean_Bader_charges": {"W": 1.09, "Se": -0.55}}, "direction": {"name": "random direction 3, along [0.7 0.3 −1 0.48], 31° from pointing at a bonded neighbour", "unit_vector": [0.426, 0.458, 0.78], "atoms_near_its_line": [{"element": "W", "ahead_Å": 0.16, "aside_Å": 2.53}, {"element": "W", "ahead_Å": 1.57, "aside_Å": 1.99}, {"element": "W", "ahead_Å": 2.17, "aside_Å": 1.3}, {"element": "Se", "ahead_Å": 2.6, "aside_Å": 2.08}, {"element": "W", "ahead_Å": 3.58, "aside_Å": 2.13}, {"element": "Se", "ahead_Å": 4.01, "aside_Å": 2.44}, {"element": "Se", "ahead_Å": 4.61, "aside_Å": 0.86}]}, "threshold_displacement_energy_in_r²SCAN": {"for_any_lasting_damage": {"eV": 64.5, "between_eV": [61.6, 67.5]}, "for_a_vacancy_and_an_interstitial": {"eV": 64.5, "between_eV": [61.6, 67.5]}, "about": "Each is the middle of the two kicks that it lies between. The second needs an empty site: one that is left over when as many sites as possible are each given an atom of their own, within 0.8 of their shortest bond, or 0.65 for an atom of another element that has a nearer site. The second is usually sought up to three times the first, or 153 eV. The first also counts switched bonds and swapped atoms, if they cost over 0.5 eV. Either counts damage among any of the crystal's elements, and not only the struck one."}, "kicks_tried_in_r²SCAN": [{"kick_eV": 6.91, "outcome": "no damage: the crystal healed", "farthest_move_of_the_struck_atom_Å": 0.79, "most_kinetic_energy_of_another_atom_eV": 2.1, "fs": 78, "steps": 18, "drift_in_energy_as_percent_of_the_kick": 0.6}, {"kick_eV": 11.9, "outcome": "no damage: the crystal healed", "farthest_move_of_the_struck_atom_Å": 1.0, "most_kinetic_energy_of_another_atom_eV": 3.9, "fs": 97, "steps": 24, "drift_in_energy_as_percent_of_the_kick": 0.1}, {"kick_eV": 20.6, "outcome": "no damage: the crystal healed", "farthest_move_of_the_struck_atom_Å": 1.38, "most_kinetic_energy_of_another_atom_eV": 6.6, "fs": 419, "steps": 72, "drift_in_energy_as_percent_of_the_kick": -0.5}, {"kick_eV": 24.8, "outcome": "no damage: the crystal healed", "farthest_move_of_the_struck_atom_Å": 2.32, "most_kinetic_energy_of_another_atom_eV": 7.7, "fs": 402, "steps": 74, "drift_in_energy_as_percent_of_the_kick": -0.4}, {"kick_eV": 29.7, "outcome": "no damage: the crystal healed", "farthest_move_of_the_struck_atom_Å": 2.33, "most_kinetic_energy_of_another_atom_eV": 8.9, "fs": 423, "steps": 81, "drift_in_energy_as_percent_of_the_kick": -0.3}, {"kick_eV": 35.7, "outcome": "no damage: the crystal healed", "farthest_move_of_the_struck_atom_Å": 2.62, "most_kinetic_energy_of_another_atom_eV": 10.2, "fs": 450, "steps": 97, "drift_in_energy_as_percent_of_the_kick": -0.2}, {"kick_eV": 42.8, "outcome": "no damage: the crystal healed", "farthest_move_of_the_struck_atom_Å": 2.92, "most_kinetic_energy_of_another_atom_eV": 11.6, "fs": 397, "steps": 95, "drift_in_energy_as_percent_of_the_kick": -0.2}, {"kick_eV": 51.4, "outcome": "no damage: the crystal healed, after 2 Se atoms had changed places", "farthest_move_of_the_struck_atom_Å": 5.04, "most_kinetic_energy_of_another_atom_eV": 12.8, "fs": 1120, "steps": 227, "drift_in_energy_as_percent_of_the_kick": -1.1}, {"kick_eV": 61.6, "outcome": "no damage: the crystal healed, after 3 Se atoms had changed places", "farthest_move_of_the_struck_atom_Å": 5.71, "most_kinetic_energy_of_another_atom_eV": 13.9, "fs": 1135, "steps": 243, "drift_in_energy_as_percent_of_the_kick": -0.9}, {"kick_eV": 67.5, "outcome": "damage (empty sites: 1 Se; atoms between sites or sharing one: 1 Se)", "farthest_move_of_the_struck_atom_Å": 6.03, "most_kinetic_energy_of_another_atom_eV": 14.4, "stored_energy_eV": 6.84, "fs": 1935, "steps": 376, "drift_in_energy_as_percent_of_the_kick": -1.5}, {"kick_eV": 74.0, "outcome": "damage (empty sites: 1 Se; atoms between sites or sharing one: 1 Se)", "farthest_move_of_the_struck_atom_Å": 6.14, "most_kinetic_energy_of_another_atom_eV": 14.9, "stored_energy_eV": 6.88, "fs": 1778, "steps": 344, "drift_in_energy_as_percent_of_the_kick": -1.3}], "course_of_the_weakest_damaging_kick_in_r²SCAN": {"kick_eV": 67.5, "columns": ["fs", "the struck atom's distance from its site, Å", "its kinetic energy, eV", "the cell's potential energy, eV"], "rows": [[6.21, 0.78, 59.99, 7.41], [8.09, 1.01, 53.6, 13.56], [12.27, 1.45, 39.0, 25.33], [18.28, 1.97, 34.22, 19.88], [28.27, 2.82, 29.21, 18.41], [41.34, 3.67, 12.03, 26.38], [61.02, 4.4, 9.19, 24.64], [93.95, 5.52, 5.47, 40.06], [140.2, 5.96, 0.36, 49.95], [206.88, 4.61, 1.8, 43.86], [308.22, 4.21, 0.58, 40.93], [463.01, 4.57, 0.79, 33.71], [698.21, 3.07, 0.47, 39.16], [1039.66, 3.22, 1.43, 26.28], [1561.57, 3.39, 0.08, 23.76]], "highest_potential_energy": {"eV": 51.58, "as_percent_of_the_kick": 76, "fs": 129.0, "the_struck_atom's_distance_from_its_site_Å": 6.03}, "most_kinetic_energy_of_another_atom": {"element": "W", "eV": 14.4, "fs": 23.2}, "closest_approaches_Å": {"Se–Se": 1.78, "Se–W": 1.59, "W–W": 2.06}, "error_of_the_PAW_files_for_two_free_atoms_that_close_as_percent_of_the_kick": {"Se–Se": 0.1, "Se–W": -0.7, "W–W": 0.3}}, "what_it_leaves_in_r²SCAN": {"kick_eV": 67.5, "the_struck_atom_ends": "on another site of its own element, 3.3 Å from its start", "empty_sites": [{"element": "Se", "from_the_struck_atom's_site_Å": 4.69}], "atoms_out_of_place": 1, "those_atoms": [{"atom": "another Se (number 11)", "moved_Å": 5.5, "nearest_site": "Se", "from_that_site_Å": 1.87, "from_the_nearest_empty_site_or_its_periodic_image_Å": 5.5, "neighbours_Å": [["Se", 2.31], ["Se", 2.33]]}], "atoms_that_took_a_like_atom's_site": 2, "stored_energy_eV": 6.84, "stored_as_percent_of_the_kick": 10}, "energies_by_method": {"about": "Single points in VASP, without spin, on the r²SCAN structures from the kick of 67.5 eV, each less the perfect cell's energy in the same method. They show how far the methods agree on the energies behind the threshold, and aren't thresholds themselves.", "potential_energy_of_its_highest_frame": {"r²SCAN": {"eV": 51.58}, "PBEsol": {"eV": 47.69, "percent_over_r²SCAN": -7.5}, "RPBE": {"eV": 49.62, "percent_over_r²SCAN": -3.8}, "HSE06": {"eV": 53.42, "percent_over_r²SCAN": 3.6}, "with_other_settings": {"r²SCAN on four k-points": {"eV": 51.54, "percent_over_r²SCAN": -0.1}, "r²SCAN at 500 eV, with the PAW files W_sv_GW, Se_GW": {"eV": 51.52, "percent_over_r²SCAN": -0.1}}, "the_methods_agree_on_its_sign": true}, "energy_stored_in_the_relaxed_damage": {"r²SCAN": {"eV": 6.84}, "PBEsol": {"eV": 6.25, "percent_over_r²SCAN": -8.6}, "RPBE": {"eV": 6.66, "percent_over_r²SCAN": -2.7}, "HSE06": {"eV": 6.89, "percent_over_r²SCAN": 0.7}, "with_other_settings": {"r²SCAN on four k-points": {"eV": 6.84, "percent_over_r²SCAN": 0.0}, "r²SCAN at 500 eV, with the PAW files W_sv_GW, Se_GW": {"eV": 6.81, "percent_over_r²SCAN": -0.5}}, "the_methods_agree_on_its_sign": true}, "spin": "In r²SCAN, a start from parallel moments on the atoms around the damage finds no lower state with spin."}, "projectiles_from_r²SCAN's_threshold_for_any_damage": {"about": "The least energy with which each could hand a free atom of this element 64.5 eV, in one head-on collision. These aren't a real ion's thresholds: it loses energy on its way in and pushes on several atoms at once, but in a compound can hand on more by way of another element's atom.", "ions_eV": {"H": 1300.0, "He": 351.0, "B": 152.0, "F": 103.0, "Ar": 72.3, "As": 64.5, "Xe": 68.8}, "electron_keV": 1110.0}, "structures": {"about": "Lengths are in Å, positions are Cartesian, and atoms are counted from 0.", "primitive_cell": {"symbols": ["W", "W", "Se", "Se", "Se", "Se"], "cell": [[3.3054, 0.0, 0.0], [-1.6527, 2.8625, 0.0], [0.0, 0.0, 13.1797]], "positions": [[0.0, 1.9084, 3.2949], [1.6527, 0.9542, 9.8848], [0.0, 1.9084, 8.2177], [1.6527, 0.9542, 4.962], [1.6527, 0.9542, 1.6278], [0.0, 1.9084, 11.5519]]}, "struck_atom_of_the_primitive_cell": 2, "supercell_in_primitive_vectors": [[3, 2, -1], [2, 3, 1], [5, 0, 0]], "struck_atom_of_the_supercell": {"number": 2, "starts_at": [0.0, 1.908, 8.22]}, "supercell_after_the_kick_of_67.5_eV": {"symbols": ["W", "W", "Se", "Se", "Se", "Se", "W", "W", "Se", "Se", "Se", "Se", "W", "W", "Se", "Se", "Se", "Se", "W", "W", "Se", "Se", "Se", "Se", "W", "W", "Se", "Se", "Se", "Se", "W", "W", "Se", "Se", "Se", "Se", "W", "W", "Se", "Se", "Se", "Se", "W", "W", "Se", "Se", "Se", "Se", "W", "W", "Se", "Se", "Se", "Se", "W", "W", "Se", "Se", "Se", "Se", "W", "W", "Se", "Se", "Se", "Se", "W", "W", "Se", "Se", "Se", "Se", "W", "W", "Se", "Se", "Se", "Se", "W", "W", "Se", "Se", "Se", "Se", "W", "W", "Se", "Se", "Se", "Se", "W", "W", "Se", "Se", "Se", "Se", "W", "W", "Se", "Se", "Se", "Se", "W", "W", "Se", "Se", "Se", "Se", "W", "W", "Se", "Se", "Se", "Se", "W", "W", "Se", "Se", "Se", "Se", "W", "W", "Se", "Se", "Se", "Se", "W", "W", "Se", "Se", "Se", "Se", "W", "W", "Se", "Se", "Se", "Se", "W", "W", "Se", "Se", "Se", "Se", "W", "W", "Se", "Se", "Se", "Se"], "cell": [[6.6108, 5.7251, -13.1797], [1.6527, 8.5876, 13.1797], [16.5269, 0.0, 0.0]], "positions": [[0.0, 1.92, 3.41], [1.76, 1.01, 9.77], [0.11, 1.89, 11.5], [1.69, 0.93, 4.99], [1.62, 0.99, 1.68], [0.01, 1.89, 8.19], [3.31, 1.92, 3.32], [4.85, 1.0, 9.67], [3.26, 1.93, 7.99], [4.97, 0.95, 4.95], [4.95, 0.97, 1.63], [7.38, -1.41, 13.18], [1.67, 4.77, 3.41], [3.3, 3.68, 9.78], [1.67, 4.75, 8.19], [3.35, 3.81, 5.0], [3.28, 3.84, 1.67], [1.71, 4.68, 11.51], [6.61, 1.92, 3.3], [8.23, 1.04, 9.66], [6.54, 1.94, 8.04], [8.23, 0.94, 4.98], [8.3, 0.98, 1.66], [6.51, 1.85, 11.39], [4.96, 4.78, 3.31], [6.56, 3.79, 9.8], [4.9, 4.78, 8.17], [6.59, 3.82, 4.98], [6.62, 3.84, 1.65], [4.91, 4.65, 11.49], [3.32, 7.64, 3.33], [4.94, 6.65, 9.88], [3.31, 7.6, 8.21], [4.97, 6.69, 4.98], [4.96, 6.69, 1.65], [3.29, 7.63, 11.54], [9.92, 1.92, 3.38], [11.56, 0.95, 9.82], [9.96, 1.95, 8.11], [11.51, 0.9, 5.08], [11.6, 0.99, 1.73], [9.85, 1.87, 11.45], [8.26, 4.77, 3.35], [9.9, 3.81, 9.84], [8.25, 4.78, 8.19], [9.83, 3.8, 5.09], [9.96, 3.84, 1.74], [8.22, 4.72, 11.5], [6.61, 7.64, 3.31], [8.24, 6.67, 9.88], [6.59, 7.62, 8.22], [8.24, 6.7, 5.0], [8.29, 6.68, 1.67], [6.59, 7.61, 11.55], [4.96, 10.5, 3.3], [6.61, 9.53, 9.89], [4.97, 10.48, 8.21], [6.61, 9.55, 4.97], [6.61, 9.54, 1.63], [4.93, 10.49, 11.52], [13.22, 1.82, 3.51], [14.89, 0.94, 9.88], [13.25, 1.91, 8.21], [14.92, 0.9, 5.1], [14.85, 1.0, 1.74], [13.2, 1.89, 11.52], [11.48, 4.83, 3.52], [13.22, 3.81, 9.87], [11.57, 4.77, 8.21], [13.2, 3.8, 5.17], [13.2, 3.82, 2.12], [11.55, 4.76, 11.52], [9.92, 7.65, 3.36], [11.56, 6.67, 9.86], [9.89, 7.62, 8.21], [11.54, 6.76, 5.11], [11.59, 6.65, 1.75], [9.91, 7.64, 11.53], [8.26, 10.5, 3.3], [9.9, 9.54, 9.85], [8.24, 10.49, 8.21], [9.91, 9.57, 4.98], [9.92, 9.52, 1.65], [8.28, 10.51, 11.53], [6.62, 13.37, 3.34], [8.27, 12.42, 9.86], [6.62, 13.36, 8.21], [8.28, 12.39, 4.98], [8.25, 12.42, 1.65], [6.61, 13.35, 11.54], [14.94, 4.81, 3.57], [16.55, 3.79, 9.86], [14.88, 4.75, 8.21], [16.61, 3.8, 5.14], [16.5, 3.86, 1.81], [14.89, 4.76, 11.53], [13.23, 7.63, 3.42], [14.87, 6.66, 9.86], [13.21, 7.58, 8.17], [14.9, 6.76, 5.14], [14.89, 6.65, 1.82], [13.22, 7.66, 11.49], [11.57, 10.5, 3.31], [13.21, 9.53, 9.76], [11.52, 10.47, 8.13], [13.21, 9.59, 5.0], [13.23, 9.5, 1.69], [11.59, 10.54, 11.44], [9.92, 13.36, 3.3], [11.54, 12.44, 9.73], [9.85, 13.4, 8.14], [11.57, 12.41, 4.96], [11.56, 12.4, 1.63], [10.0, 13.43, 11.46], [16.54, 7.66, 3.42], [18.19, 6.65, 9.87], [16.54, 7.58, 8.19], [18.22, 6.7, 5.04], [18.16, 6.67, 1.72], [16.52, 7.66, 11.5], [14.88, 10.5, 3.32], [16.52, 9.54, 9.77], [14.86, 10.42, 8.04], [16.54, 9.6, 5.01], [16.53, 9.51, 1.68], [14.84, 10.54, 11.36], [13.22, 13.36, 3.28], [14.8, 12.38, 9.6], [13.15, 13.4, 8.0], [14.87, 12.42, 4.96], [14.88, 12.39, 1.63], [13.19, 13.41, 11.32], [18.19, 10.5, 3.32], [19.82, 9.52, 9.85], [18.21, 10.42, 8.1], [19.85, 9.56, 4.98], [19.83, 9.54, 1.65], [18.14, 10.52, 11.45], [16.53, 13.36, 3.3], [18.25, 12.35, 9.69], [16.55, 13.37, 8.02], [18.17, 12.4, 4.98], [18.19, 12.41, 1.65], [16.52, 13.38, 11.08], [19.83, 13.36, 3.34], [21.49, 12.4, 9.85], [19.91, 13.37, 8.12], [21.49, 12.39, 4.99], [21.49, 12.43, 1.67], [19.79, 13.34, 11.46]]}}, "run_times": ["r²SCAN+rVV10 relaxation of the crystal's own cell in VASP (6 atoms): 767 s on 16 vCPUs (AMD EPYC).", "r²SCAN relaxation in VASP (150 atoms): 704 s on 32 vCPUs (AMD EPYC).", "a leg of a r²SCAN trajectory in VASP, 17 runs (150 atoms): 987 to 7,288 s each on 32 vCPUs (AMD EPYC, Intel Xeon).", "r²SCAN relaxation after a trajectory, in VASP, 2 runs (150 atoms): 748 to 883 s each on 32 vCPUs (AMD EPYC, Intel Xeon).", "single points in VASP (r²SCAN, PBEsol, RPBE), 3 runs (150 atoms): 278 to 425 s each on 32 vCPUs (AMD EPYC, Intel Xeon).", "single point in VASP (r²SCAN), 7 runs (150 atoms): 358 to 1,171 s each on 32 vCPUs (AMD EPYC, Intel Xeon).", "single points in VASP (r²SCAN, HSE06), 3 runs (150 atoms): 3,413 to 5,160 s each on 32 vCPUs (AMD EPYC, Intel Xeon).", "r²SCAN single point in VASP, with Bader's charges by critic2 (150 atoms): 245 s on 32 vCPUs (AMD EPYC)."]}